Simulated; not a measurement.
{"formula": "Na3La2NpSe6", "space_group": "C2/m", "property": "refractive index and optical absorption", "method": {"name": "r²SCAN+rVV10 by independent particles, moved to HSE06's gap, without excitons, local fields, phonons or spin–orbit coupling", "program": "dft", "known_error": "We have no test on magnets, and in our tests on 54 other crystals with direct gaps over 1.2 eV, it missed the refractive index measured below the gap by 3% on average."}, "notes": ["Spin–orbit coupling, which is left out, splits a partly filled f shell, and may change the gap and this spectrum markedly.", "The onsets share the error of HSE06's gap. We have no test on such magnets, and in our tests on four magnetic dioxides of actinides HSE06 missed the measured gap by 0.3 eV on average.", "The remaining notes are on the crystal's structure and ground state.", "A partly filled 5f shell has several states in r²SCAN, and a calculation can end in one that is up to 0.1 eV per atom above the lowest, with another gap and another ranking of the magnetic orders.", "The ground state's moments on neptunium are the spins alone, without the orbital moments that spin–orbit coupling brings. The real moments on neptunium, and their order, may be quite different, or they may vanish.", "r²SCAN puts the filled 5f levels of neptunium too high and the empty ones too low, so the real gap may be much wider than r²SCAN's.", "r²SCAN+rVV10 can choose the wrong magnetic order, or give one to a crystal that really has none."], "values": {"refractive_index_at_long_wavelengths": 2.37, "electronic_permittivity": 5.61, "refractive_index_at_589_nm": 2.6, "refractive_index_at_589_nm_by_polarisation": {"perpendicular to the ab plane": 2.35, "along a": 2.72, "along b": 2.72}, "birefringence_at_long_wavelengths": 0.204, "birefringence_at_589_nm": 0.376, "abbe_number": null, "onset_of_direct_absorption_at_1_per_μm_eV": 2.29, "onset_above_band_gap_eV": 0.12, "onset_of_direct_absorption_at_10_per_μm_eV": 2.79, "direct_absorption_at_589_nm_per_μm": 0, "efficiency_of_an_ideal_solar_cell_0.5_μm_thick_by_direct_absorption_percent": 16.1}, "structure": {"cell": {"a": 7.475, "b": 12.947, "c": 7.274, "beta": 110.04}, "sites": [["Na", "2a", 0, 0, 0], ["Na", "4g", 0, 0.3332, 0], ["La", "4h", 0, 0.1666, 0.5], ["Np", "2d", 0, 0.5, 0.5], ["Se", "4i", 0.2521, 0, 0.7401], ["Se", "8j", 0.2444, 0.336, 0.7412]], "relaxed_in": "r²SCAN+rVV10", "starting_structure": "a calculated one from the Alexandria database"}, "ground_state": {"method": "r²SCAN+rVV10", "program": "dft", "energy_above_hull_meV_per_atom": 0, "magnetic_order": "antiferromagnetic"}, "notes_on_the_results": {"notes": ["Every transition is moved up by 0.84 eV, which makes the least direct gap 2.22 eV, as in HSE06. The band gap in HSE06 is 2.17 eV, and without phonons nothing is absorbed between the two.", "The transition across r²SCAN+rVV10's least direct gap is weak: its Kane energy 2|p|²/m is 0.04 eV, as a mean over polarisations. The first transition at that point whose mean Kane energy is 1 eV or more lies 1.79 eV higher.", "Some polarisation reaches 1 per μm at 2.24 eV, and at 2.58 eV all of them do, a spread of 0.33 eV. The first polarisation lies along b and the last perpendicular to the ab plane, 90° apart.", "Up to 9 eV, the mean ε₂, smoothed by 0.1 eV, has peaks of 2.0 at 2.9 eV, 6.7 at 5.2 eV and 9.1 at 7.4 eV.", "The mean index rises by 0.2183 from 656 to 486 nm, for an Abbe number of 7.4, which doesn't count, since the crystal absorbs at or near those wavelengths.", "Sunlight (AM1.5G) offers 11.2 mA/cm² above the band gap of 2.17 eV, of which a film 500 nm thick on a mirror, with no reflection at its front, absorbs 9.4 by direct transitions. With only the radiative loss of a perfect absorber with that gap, a film's efficiency would be 16.1%.", "In a magnet one shift for all transitions is crude, and those within an ion's own shell, which colour many such crystals, are missing. With Np, spin–orbit coupling could lower the edge by anything from almost nothing to about 1.2 eV, and no value from this spectrum is corrected for that. If p, d or f levels of Np form a band edge, spin–orbit coupling mixes them, which can brighten a weak or forbidden transition, though not one that parity forbids, and can shrink the spread between polarisations. r²SCAN+rVV10 misplaces the f levels of La and Np, so the transitions from or to them are unreliable.", "The remaining notes are on the crystal's structure and ground state.", "The spins lie 7.3 Å or more apart and hardly couple, so they would be paramagnetic at all but the lowest temperatures."]}, "run_times": {"this_property": ["HSE06 single point with band energies, 2 runs (24 atoms, 12 k-points, bands at 5 k-points, spin-polarised): 17 to 25 min each on 32 vCPUs (Intel Xeon).", "PBEsol+U single point, 2 runs (24 atoms, 4 k-points, spin-polarised): 43 to 95 s each on 4 vCPUs (Intel Xeon).", "PBEsol+U search for the lowest filling of the orbitals (24 atoms, 4 k-points, spin-polarised, light settings): 1.8 min on 4 vCPUs (Intel Xeon).", "r²SCAN+rVV10 single point with independent-particle optics, 2 runs (24 atoms, 75 k-points, spin-polarised): 5.7 min (1 k-point for the optics, 109 empty bands) and 65 min (190 empty bands, k·p interpolation between the k-points) on 16 vCPUs (Intel Xeon).", "Together these used 41 vCPU-hours."]}}